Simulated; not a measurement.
{"formula": "Cs4PbO4", "space_group": "P2_1/c", "property": "Bader charges", "method": {"name": "r²SCAN+rVV10, with Bader's analysis of the density", "program": "our DFT code", "known_error": "In our tests on over 100 crystals, our DFT code's and VASP's mean charges of an element differed by 0.01 e in the median, and by about 0.3 e at most, in perchlorates, where our DFT code's match a calculation with all the electrons."}, "notes": ["A Bader charge is not an oxidation state: in a salt it's usually smaller, and in an alloy it also counts how the atoms share the space.", "Our own script averages the atoms' charges, and gives any maximum of the density on a bond between two like atoms of a non-metal or metalloid to those atoms.", "The values leave out spin–orbit coupling.", "The remaining notes are on the crystal's structure and ground state.", "The gap in r²SCAN+rVV10 is typically 20 to 30% too narrow, by our tests."], "values": {"mean_charges_e": {"Cs": 0.81, "Pb": 1.77, "O": -1.26}, "mean_basin_volumes_Å3": {"Cs": 35.0, "Pb": 19.7, "O": 18.4}}, "structure": {"cell": {"a": 7.188, "b": 19.762, "c": 7.1, "beta": 112.11}, "sites": [["Cs", "4e", 0.1475, 0.0831, 0.2171], ["Cs", "4e", 0.2033, 0.2167, 0.6779], ["Cs", "4e", 0.2865, 0.0156, 0.7478], ["Cs", "4e", 0.3193, 0.6883, 0.3287], ["Pb", "4e", 0.2432, 0.623, 0.8051], ["O", "4e", 0.0654, 0.6945, 0.5968], ["O", "4e", 0.076, 0.5942, -0.0221], ["O", "4e", 0.2827, 0.5481, 0.6177], ["O", "4e", 0.4894, 0.1666, 0.4999]], "relaxed_in": "r²SCAN+rVV10", "starting_structure": "a measured one from the Crystallography Open Database"}, "ground_state": {"method": "r²SCAN+rVV10", "program": "our DFT code", "energy_above_hull_meV_per_atom": 0, "magnetic_order": "none"}, "run_times": {"this_property": ["Our DFT code, r²SCAN+rVV10 single point with Bader charges (36 atoms, 60 k-points): 46 s on 16 vCPUs (AMD EPYC)."]}}